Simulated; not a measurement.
{"formula": "Li3Rh2NpSe6", "space_group": "C2/m", "property": "refractive index and optical absorption", "method": {"name": "r²SCAN by independent particles, moved to HSE06's gap, without excitons, local fields, phonons or spin–orbit coupling", "program": "dft", "known_error": "We have no test on magnets, and in our tests on 54 other crystals with direct gaps over 1.2 eV, it missed the refractive index measured below the gap by 3% on average."}, "notes": ["Spin–orbit coupling, which is left out, splits a partly filled f shell, and may change the gap and this spectrum markedly.", "The onsets share the error of HSE06's gap. We have no test on such magnets, and in our tests on four magnetic dioxides of actinides HSE06 missed the measured gap by 0.3 eV on average.", "The remaining notes are on the crystal's structure and ground state.", "A partly filled 5f shell has several states in r²SCAN, and a calculation can end in one that is up to 0.1 eV per atom above the lowest, with another gap and another ranking of the magnetic orders.", "The ground state's moments on neptunium are the spins alone, without the orbital moments that spin–orbit coupling brings. The real moments on neptunium, and their order, may be quite different, or they may vanish.", "r²SCAN puts the filled 5f levels of neptunium too high and the empty ones too low, so the real gap may be much wider than r²SCAN's.", "With spin–orbit coupling a gap in r²SCAN is usually too narrow, so it needn't be nearer the real one than the gap without.", "r²SCAN can choose the wrong magnetic order, or give one to a crystal that really has none."], "caution": "Some of these results are doubtful; see the notes after them.", "structure": {"cell": {"a": 6.485, "b": 11.206, "c": 6.866, "beta": 108.36}, "sites": [["Li", "2a", 0, 0, 0], ["Li", "4g", 0, 0.3395, 0], ["Rh", "4h", 0, 0.167, 0.5], ["Np", "2d", 0, 0.5, 0.5], ["Se", "4i", 0.2064, 0, 0.7354], ["Se", "8j", 0.2359, 0.1869, 0.2669]], "relaxed_in": "r²SCAN", "starting_structure": "a calculated one from the Alexandria database"}, "values": {"refractive_index_at_long_wavelengths": 3.34, "electronic_permittivity": 11.2, "refractive_index_at_589_nm": 3.31, "refractive_index_at_589_nm_by_polarisation": {"at 34° from c": 3.07, "at 39° from a": 3.3, "at 37° from b": 3.58}, "birefringence_at_long_wavelengths": 0.484, "birefringence_at_589_nm": 0.515, "abbe_number": null, "onset_of_direct_absorption_at_1_per_μm_eV": 1.35, "onset_above_band_gap_eV": 0.12, "onset_of_direct_absorption_at_10_per_μm_eV": 1.48, "direct_absorption_at_589_nm_per_μm": 19, "efficiency_of_an_ideal_solar_cell_0.5_μm_thick_by_direct_absorption_percent": 29.8}, "ground_state": {"method": "r²SCAN", "program": "dft", "energy_above_hull_meV_per_atom": 41, "magnetic_order": "antiferromagnetic"}, "notes_on_the_results": {"notes": ["Every transition is moved up by 0.80 eV, which makes the least direct gap 1.35 eV, as in HSE06. The band gap in HSE06 is 1.24 eV, and without phonons nothing is absorbed between the two.", "The transition across r²SCAN's least direct gap is weak: its Kane energy 2|p|²/m is 0.13 eV, as a mean over polarisations. The first transition at that point whose mean Kane energy is 1 eV or more lies 2.19 eV higher.", "Some polarisation reaches 1 per μm at 1.35 eV, and at 1.43 eV all of them do, a spread of 0.08 eV. The first polarisation lies at 37° from b and the last at 22° from c, 83° apart.", "Up to 8 eV, the mean ε₂, smoothed by 0.1 eV, has peaks of 8.0 at 1.9 eV and 13 at 3.9 eV.", "Light of 589 nm lies above the direct gap, so the index there is the real part of a complex one, which we haven't tested and which can change fast with the wavelength. The mean index doesn't rise from 656 nm to 486, where it is 3.48 and 3.34, so it has no Abbe number.", "Sunlight (AM1.5G) offers 38.3 mA/cm² above the band gap of 1.24 eV, of which a film 500 nm thick on a mirror, with no reflection at its front, absorbs 34.5 by direct transitions. With only the radiative loss of a perfect absorber with that gap, a film's efficiency would be 29.8%. That is as uncertain as the absorption near the edge.", "The shift exceeds the gap that it corrects, so the strength of the absorption near the edge is uncertain. Where that absorption is strong, the index is uncertain too, even at long wavelengths. In a magnet one shift for all transitions is crude, and those within an ion's own shell, which colour many such crystals, are missing. With Np, spin–orbit coupling could lower the edge by anything from almost nothing to about 1.2 eV, and no value from this spectrum is corrected for that. If p, d or f levels of Np form a band edge, spin–orbit coupling mixes them, which can brighten a weak or forbidden transition, though not one that parity forbids, and can shrink the spread between polarisations. r²SCAN misplaces the f levels of Np, so the transitions from or to them are unreliable.", "The remaining notes are on the crystal's structure and ground state.", "The ground state's band edges weren't searched for again with spin–orbit coupling, so its gap with that may be too wide."]}, "run_times": {"this_property": ["HSE06 single point with band energies, 2 runs (24 atoms, 18 k-points, bands at 11 k-points, spin-polarised): 61 min to 2.6 h each on 16 vCPUs (Intel Xeon).", "PBEsol+U single point, 2 runs (24 atoms, 8 k-points, spin-polarised): 18 to 68 s each on 4 vCPUs (Intel Xeon).", "PBEsol+U single point (24 atoms, 8 k-points, spin-polarised): 4.0 min on 16 vCPUs (Intel Xeon).", "PBEsol+U search for the lowest filling of the orbitals (24 atoms, 8 k-points, spin-polarised, light settings): 5.3 min on 4 vCPUs (Intel Xeon).", "r²SCAN single point with independent-particle optics (24 atoms, 90 k-points, 136 empty bands, k·p interpolation between the k-points, spin-polarised): 31 min on 32 vCPUs (AMD EPYC).", "r²SCAN single point with independent-particle optics (24 atoms, 90 k-points, 1 k-point for the optics, 78 empty bands, spin-polarised): 25 min on 16 vCPUs (AMD EPYC).", "Together these used 83 vCPU-hours."]}}